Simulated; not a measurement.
{"formula": "PbSnS2", "space_group": "Pmc2_1", "property": "refractive index and optical absorption", "method": {"name": "r²SCAN with spin–orbit coupling, by independent particles, with the shift that would give HSE06's gap without the coupling, and without excitons, local fields or phonons", "program": "dft", "known_error": "In our tests it missed 15 measured gaps of compounds of Tl, Pb or Bi by 0.4 eV on average, mostly too low, and eight refractive indices were 4% too high."}, "notes": ["Each transition is smeared by 0.1 eV, which limits how well an onset is placed.", "Local fields would lower the index and the absorption most for light polarised perpendicular to its layers. In our tests on four layered semiconductors, that index less the one within the layers was 0.2 to 0.6 too high, so a large birefringence may be half the real one, and a small one many times too small or of the wrong sign.", "The remaining notes are on the crystal's structure and ground state.", "Without spin–orbit coupling, the gap in r²SCAN+rVV10 of a compound of Pb, Bi or Po can be far wider than the real one, as it is in PbTe and Bi₂Te₃.", "With spin–orbit coupling a gap in r²SCAN+rVV10 is usually too narrow, so it needn't be nearer the real one than the gap without."], "caution": "The crystal's structure or ground state is in some doubt; see the notes after the results.", "values": {"refractive_index_at_long_wavelengths": 3.51, "electronic_permittivity": 12.4, "refractive_index_at_589_nm": 4.38, "refractive_index_at_589_nm_by_polarisation": {"along a": 4.5, "along b": 4.22, "along c": 4.41}, "birefringence_at_long_wavelengths": 0.247, "birefringence_at_589_nm": 0.275, "abbe_number": null, "onset_of_direct_absorption_at_1_per_μm_eV": 1.36, "onset_above_band_gap_eV": 0.56, "onset_of_direct_absorption_at_10_per_μm_eV": 1.84, "direct_absorption_at_589_nm_per_μm": 18, "efficiency_of_an_ideal_solar_cell_0.5_μm_thick_by_direct_absorption_percent": 16.4}, "structure": {"cell": {"a": 4.054, "b": 4.346, "c": 11.448}, "sites": [["Pb", "2a", 0, 0.1352, 0], ["Sn", "2b", 0.5, 0.3781, 0.2399], ["S", "2a", 0, 0.2323, 0.7568], ["S", "2b", 0.5, 0.2966, 0.461]], "relaxed_in": "r²SCAN+rVV10", "starting_structure": "a calculated one from the Materials Project"}, "ground_state": {"method": "r²SCAN+rVV10", "program": "dft", "energy_above_hull_meV_per_atom": 0, "magnetic_order": "none"}, "notes_on_the_results": {"notes": ["Every transition is moved up by 0.19 eV, which without the coupling would make the least direct gap 1.58 eV, as in HSE06. The coupling narrows r²SCAN's least direct gap by 0.41 eV, to 0.97 eV, which the shift makes 1.17 eV. It narrows r²SCAN's band gap by 0.38 eV, and the same change turns the 1.18 eV in HSE06 into 0.80 eV.", "Some polarisation reaches 1 per μm at 1.29 eV, and at 1.42 eV all of them do, a spread of 0.14 eV. By axis, it is first reached at 1.29 eV along a, 1.40 eV along b and 1.42 eV along c.", "Up to 8 eV, the mean ε₂, smoothed by 0.1 eV, has a peak of 18 at 3.6 eV.", "Light of 589 nm lies above the direct gap, so the index there is the real part of a complex one, which we haven't tested and which can change fast with the wavelength. The mean index doesn't rise from 656 nm to 486, where it is 4.26 and 4.20, so it has no Abbe number.", "Sunlight (AM1.5G) offers 54.4 mA/cm² above the band gap of 0.80 eV, of which a film 500 nm thick on a mirror, with no reflection at its front, absorbs 35.1 by direct transitions. With only the radiative loss of a perfect absorber with that gap, a film's efficiency would be 16.4%. With so indirect a gap a real film also absorbs with a phonon's help, as silicon does, and could be far more efficient.", "Without the coupling, by the same functional and shift, absorption would reach 1 per μm at 1.66 eV, which is 0.48 eV above its band gap of 1.18 eV; the spread between polarisations would be 0.13 eV; at 589 nm the absorption would be 9.6 per μm and the index 4.31; a film's efficiency would be 19.3%.", "The remaining notes are on the crystal's structure and ground state.", "Learned potentials relaxed some other structures of this formula and put them higher, and DFT didn't calculate them, so one may still be lower."]}, "run_times": {"this_property": ["r²SCAN single point, 2 runs (8 atoms): 11 s (50 k-points) and 15 s (196 k-points) on 4 vCPUs (Intel Xeon).", "r²SCAN single point with band energies, 3 runs (8 atoms, 50 k-points): from 13 s (bands at 14 k-points) to 26 s (bands at 91 k-points) on 4 vCPUs (Intel Xeon), summing to 58 s.", "HSE06 single point with band energies (8 atoms, 72 k-points, bands at 6 k-points): 14 s on 16 vCPUs (AMD EPYC 9R45).", "r²SCAN+SOC single point with band energies (8 atoms, 50 k-points, with a search for the band edges over many further k-points): 19 s on 16 vCPUs (Intel Xeon).", "r²SCAN+SOC single point with independent-particle optics (8 atoms, 192 k-points, 5,184-point k-mesh for the optics, 156 bands): 4.8 min on 16 vCPUs (AMD EPYC).", "r²SCAN single point with independent-particle optics (8 atoms, 192 k-points, 5,184-point k-mesh for the optics, 78 bands): 94 s on 16 vCPUs (Intel Xeon).", "r²SCAN single point with independent-particle optics (8 atoms, 80 k-points, 40-point k-mesh for the optics, 78 bands, k·p interpolation between the k-points): 29 s on 4 vCPUs (AMD EPYC).", "Together these used 2.0 vCPU-hours."]}}